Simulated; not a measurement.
{"formula": "CaMg2SnCl8", "space_group": "P2/m", "property": "Bader charges", "method": {"name": "r²SCAN+rVV10, with Bader's analysis of the density", "program": "our DFT code", "known_error": "In our tests on over 100 crystals, our DFT code's and VASP's mean charges of an element differed by 0.01 e in the median, and by about 0.3 e at most, in perchlorates, where our DFT code's match a calculation with all the electrons."}, "notes": ["Sites are numbered by element in the order of the structure's list, and are given only where an element's atoms differ by 0.05 e or more.", "A Bader charge is not an oxidation state: in a salt it's usually smaller, and in an alloy it also counts how the atoms share the space.", "Our own script averages the atoms' charges, and gives any maximum of the density on a bond between two like atoms of a non-metal or metalloid to those atoms.", "The values leave out spin–orbit coupling.", "The remaining notes are on the crystal's structure and ground state.", "The gap of a halide in r²SCAN+rVV10 is typically 25 to 35% too narrow, by our tests."], "values": {"mean_charges_e": {"Ca": 1.6, "Mg": 1.75, "Sn": 1.36, "Cl": -0.81}, "charges_of_unlike_sites_e": {"Cl1": -0.85, "Cl2": -0.81, "Cl3": -0.78}, "mean_basin_volumes_Å3": {"Ca": 13.0, "Mg": 5.7, "Sn": 21.5, "Cl": 31.5}}, "structure": {"cell": {"a": 6.029, "b": 7.796, "c": 6.343, "beta": 90.34}, "sites": [["Ca", "1a", 0, 0, 0], ["Mg", "2l", 0.5, 0.2468, 0.5], ["Sn", "1b", 0, 0.5, 0], ["Cl", "2m", 0.2741, 0, 0.6515], ["Cl", "2n", 0.2786, 0.5, 0.6413], ["Cl", "4o", 0.2624, 0.2411, 0.1768]], "relaxed_in": "r²SCAN+rVV10", "starting_structure": "a calculated one from the Alexandria database"}, "ground_state": {"method": "r²SCAN+rVV10", "program": "our DFT code", "energy_above_hull_meV_per_atom": 55, "magnetic_order": "none"}, "run_times": {"this_property": ["Our DFT code, r²SCAN+rVV10 single point with Bader charges (12 atoms, 120 k-points): 9 s on 16 vCPUs (Intel Xeon)."]}}